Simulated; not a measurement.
{"formula": "Mn3O4", "space_group": "I4_1/amd", "property": "relaxed structure and ground state", "method": {"name": "B3LYP", "program": "dft", "in_general": "The crystal is relaxed with density functional theory in a plane-wave PAW code, using B3LYP, a hybrid functional that was fitted to molecules, with a fifth of exact exchange, with spin. DFT starts from a learned potential's guess (PET-MAD or PET-OMat) where that lies near the starting structure, and from the starting structure too where the guess goes far. A few collinear magnetic orders are tried wherever a moment survives, and the relaxation keeps the starting symmetry unless such an order lowers it. All this is at 0 K, for perfectly ordered crystals, without zero-point energy, spin–orbit coupling, a Hubbard U or long-range dispersion forces. Here r²SCAN relaxes each crystal first and searches its magnetic orders. B3LYP then relaxes it again on a coarser k-mesh, and its energy is corrected to the usual mesh by the change that r²SCAN shows between the two. In HSE06, where we tested it, that leaves an error of about 2 meV per atom in an insulator, and up to 20 in a metal. Where both functionals give a crystal no moments and a gap of over 0.15 eV, and r²SCAN shows that the coarser mesh displaces its structure, that is corrected in the same way."}, "values": {"volume_Å3_per_atom": 11.54, "density_g_per_cm3": 4.71, "formation_energy_eV_per_atom": -2.137, "band_gap_eV": 3.19, "least_direct_gap_eV": 3.21, "magnetic_order": "antiferromagnetic", "net_spin_moment_μB_per_formula_unit": 0.0, "largest_atomic_spin_moment_μB": 4.04}, "structure": {"origin_choice": 2, "cell": {"a": 5.789, "c": 9.639}, "sites": [["Mn", "4a", 0, 0.75, 0.125], ["Mn", "8d", 0, 0, 0.5], ["O", "16h", 0, 0.0298, 0.256]], "relaxed_in": "B3LYP", "starting_structure": "a measured one from the Crystallography Open Database", "before_relaxation": {"space_group": "I4_1/amd", "origin_choice": 2, "cell": {"a": 5.769, "c": 9.46}, "sites": [["Mn", "4a", 0, 0.75, 0.125], ["Mn", "8d", 0, 0, 0.5], ["O", "16h", 0, 0.0277, 0.2592]]}}, "measured": ["Measured at 295 K: a = 5.769 Å and c = 9.460 Å (Baron et al., American Mineralogist 83, 786, 1998; COD 9001963). The relaxed volume is 2.6% larger. In the measured cell, the relaxed fractional coordinates put every atom within 0.04 Å of its measured place."], "notes_on_the_results": {"notes": ["Relaxed Mn₃O₄: space group I4_1/amd, 14 atoms in the primitive cell, 11.54 Å³ per atom, 4.71 g/cm³", "Neighbours: Mn1 has 4 O at 2.05 Å [MnO₄ tetrahedron, angles 104 to 112°]. Mn2 has 6 O (4 at 1.93 and 2 at 2.36 Å) [MnO₆ octahedron, uneven bonds, angles 83 to 97°]. O has 4 Mn (2 at 1.93, 1 at 2.05 and 1 at 2.36 Å). The shortest Mn–Mn distance is 2.89 Å.", "Formation energy: −2.137 eV per atom, from antiferromagnetic δ-Mn (space group Im-3m, not its usual form) and O₂ molecules.", "Magnetism: antiferromagnetic, with no net moment. Spins are opposed in all of the Mn2–Mn2 pairs at 2.89 Å and in half at 3.16 Å. The spins form (110) layers 1.0 Å apart, two up and two down. The moments within atomic spheres, whose radii are about 0.4 of each atom's shortest bond and so grow with it, are Mn1 ±4.04; Mn2 ±3.28; O ±0.07 and ±0.02 μB. r²SCAN searched the magnetic orders from 14 collinear starts, and its best with opposed spins was then relaxed in B3LYP, as were parallel spins. In B3LYP it lies 74 meV per Mn below them. In r²SCAN itself, the best order with opposed spins lies 84 meV per Mn below parallel spins.", "This order strains the crystal by up to 0.2% and shifts atoms by up to 0.02 Å, which is averaged out in the structure above.", "r²SCAN had relaxed the crystal to 11.12 Å³ per atom.", "Band gap (B3LYP): 3.19 eV, indirect, from a point near k = (0.38, 0.38, 0.57) to the zone-boundary point k = (0.5, 0.5, 0). The least direct gap is 3.21 eV, at a point near k = (0.5, 0.5, 0.36). On this structure r²SCAN's gap is 1.31 eV, from a point near k = (0.38, 0.38, 0.57) to a point near k = (0.5, 0.5, 0.38), and its least direct gap is 1.32 eV. Here k is in the reciprocal axes of the conventional cell."]}, "run_times": {"this_calculation": ["r²SCAN single point, 21 runs (spin-polarised): from 12 s (14 atoms, 32 k-points) to 75 s (14 atoms, 256 k-points) on 4 vCPUs (Intel Xeon), summing to 15 min.", "r²SCAN single point, 5 runs (spin-polarised): from 11 s (28 atoms, 36 k-points, light settings) to 95 s (28 atoms, 128 k-points) on 16 vCPUs, summing to 3.8 min.", "r²SCAN relaxation, 4 runs (spin-polarised): from 50 s (14 atoms, 5×5×5 k-mesh, 6 steps) to 7.6 min (28 atoms, 36 k-points, 9 steps) on 16 vCPUs (Intel Xeon), summing to 11 min.", "B3LYP single point, 4 runs (14 atoms, 32 k-points, spin-polarised): 36 s to 2.3 min each on 16 vCPUs, summing to 5.0 min.", "PBEsol+U single point, 4 runs (14 atoms, 16 k-points, spin-polarised): 9 to 20 s each on 4 vCPUs (Intel Xeon), summing to 65 s.", "PBEsol+U search for the lowest filling of the orbitals, 2 runs (14 atoms, 16 k-points, spin-polarised, light settings): 8 to 36 s each on 4 vCPUs (Intel Xeon).", "B3LYP relaxation, 2 runs (14 atoms, 32 k-points, spin-polarised, 6 steps): 3.0 to 19 min each on 16 vCPUs (Intel Xeon).", "r²SCAN single point with band energies, 3 runs (14 atoms, 245 k-points, spin-polarised): from 29 s (bands at 55 k-points) to 2.0 min (bands at 137 k-points) on 16 vCPUs, summing to 3.3 min.", "B3LYP single point with band energies (14 atoms, 4×4×4 k-mesh, bands at 5 k-points, spin-polarised): 2.6 min on 16 vCPUs (Intel Xeon).", "Together these used 14 vCPU-hours."]}}